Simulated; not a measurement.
{"formula": "NH4Li(NH3)4PNH2S3·NH3", "space_group": "P-1", "property": "effective masses", "method": {"name": "r²SCAN+rVV10 without spin–orbit coupling or phonons, as the bare bands' conductivity masses, averaged over each edge's carriers at 300 K", "program": "The DFT code and BoltzTraP2 26.3.1"}, "notes": ["A carrier's mass is the harmonic mean over directions.", "The distance to the next band is the least at one k-point, among the states within 0.1 eV of the edge.", "A density-of-states mass gives the effective density of states at 300 K, and can lie under the conductivity mass where a band isn't parabolic.", "Coordinates of k are in the reciprocal axes of the conventional cell.", "The remaining notes are on the crystal's structure and ground state.", "In a crystal of molecules, the gap in r²SCAN+rVV10 was typically 35 to 45% narrower than by G₀W₀ in our tests."], "caution": "Some of these results are doubtful; see the notes after them.", "structure": {"cell": {"a": 7.046, "b": 7.031, "c": 13.005, "alpha": 87.92, "beta": 88.39, "gamma": 74.45}, "sites": [["Li", "2i", 0.0637, 0.28, 0.4141], ["P", "2i", 0.4519, 0.683, 0.8008], ["N", "2i", 0.0086, 0.4571, 0.6688], ["N", "2i", 0.0161, 0.1758, 0.915], ["N", "2i", 0.128, 0.0652, 0.3031], ["N", "2i", 0.1793, 0.7668, 0.5083], ["N", "2i", 0.2629, 0.6772, 0.8836], ["N", "2i", 0.3172, 0.2367, 0.4954], ["N", "2i", 0.3741, 0.8499, 0.0961], ["H", "2i", 0.0085, 0.6768, 0.1003], ["H", "2i", 0.0024, 0.033, 0.2811], ["H", "2i", 0.0217, 0.3411, 0.6223], ["H", "2i", 0.0622, 0.1512, 0.9887], ["H", "2i", 0.0997, 0.548, 0.2785], ["H", "2i", 0.1291, 0.1033, 0.8681], ["H", "2i", 0.1395, 0.4307, 0.7055], ["H", "2i", 0.1625, 0.9028, 0.4745], ["H", "2i", 0.1367, 0.6797, 0.8469], ["H", "2i", 0.1719, 0.1446, 0.2442], ["H", "2i", 0.2635, 0.6698, 0.458], ["H", "2i", 0.2357, 0.9359, 0.3073], ["H", "2i", 0.2245, 0.8464, 0.0899], ["H", "2i", 0.2642, 0.7633, 0.5711], ["H", "2i", 0.2952, 0.5618, 0.9359], ["H", "2i", 0.3433, 0.3509, 0.5334], ["H", "2i", 0.3567, 0.1185, 0.5454], ["H", "2i", 0.3808, 0.9933, 0.1043], ["H", "2i", 0.4158, 0.2094, 0.4351], ["H", "2i", 0.4317, 0.7657, 0.1608], ["H", "2i", 0.455, 0.7919, 0.0319], ["S", "2i", 0.3185, 0.3405, 0.1018], ["S", "2i", 0.3692, 0.9477, 0.7271], ["S", "2i", 0.4932, 0.545, 0.2968]], "relaxed_in": "r²SCAN+rVV10", "starting_structure": "a measured one from the Crystallography Open Database"}, "values": {"electron_mass_mₑ": 0.7, "electron_masses_by_direction_mₑ": {"at 20° from [110]": 0.54, "at 20° from the normal to the ac plane": 0.7, "at 10° from the normal to the ab plane": 1.0}, "electron_density_of_states_mass_mₑ": 0.65, "effective_density_of_conduction_states_at_300_K_per_cm3": 1.3e+19, "conduction_bottom_at": "Γ", "distance_to_the_next_conduction_band_eV": 0.34, "hole_mass_mₑ": 8.0, "hole_masses_by_direction_mₑ": {"at 8° from b": 3.5, "at 19° from the normal to the bc plane": 17, "at 18° from c": 32}, "hole_density_of_states_mass_mₑ": 6.5, "effective_density_of_valence_states_at_300_K_per_cm3": 4.2e+20, "valence_top_at": "zone-boundary point k = (0.5, 0, 0.5)", "distance_to_the_next_valence_band_eV": 0.0}, "ground_state": {"method": "r²SCAN+rVV10", "program": "dft", "energy_above_hull_meV_per_atom": 0, "magnetic_order": "none"}, "notes_on_the_results": {"notes": ["The remaining notes are on the crystal's structure and ground state.", "Its volume ends 6% smaller than in the measured structure from which it began. The calculation leaves out thermal and zero-point expansion."], "on_the_method": {"known_error": "We have no test on crystals of molecules or on bands as narrow as its holes', whose masses depend strongly on the functional, and whose real carriers often hop as small polarons."}}, "run_times": {"this_property": ["r²SCAN+rVV10 single point with band energies, 5 runs (66 atoms, 18 k-points): from 17 s (bands at 51 k-points) to 44 s (bands at 320 k-points) on 16 vCPUs (AMD EPYC), summing to 2.7 min.", "BoltzTraP2, band interpolation and Boltzmann transport (66 atoms, 6 bands, 495 irreducible k-points): 4 s on 4 vCPUs (AMD EPYC).", "Together these used 43 vCPU-minutes."]}}